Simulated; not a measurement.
{"formula": "Ga2VI8", "space_group": "C2/m", "property": "orbital make-up of the electronic states", "method": {"name": "r²SCAN+U+rVV10 (U = 1 eV on V), with Löwdin's projections of the states", "program": "our DFT code", "known_error": "In our tests on eleven compounds of Cr to Ni, VASP's U, which acts on other orbitals than our DFT code's, gave the d states 1 to 9 points more of the valence edge, in one made the lowest empty state another band's, and moved the d states' centre up by up to 0.4 eV and the anion's p down by up to 0.6 in the five where those were compared, while another choice of orbitals often changes a share by 10 to 60% of itself."}, "notes": ["Our DFT code projects the states on free atoms' orbitals, made orthogonal by Löwdin's method, and our own script averages over energy, so counts and shares are approximate.", "A shell's centre is the mean energy of the middle 80% of its filled states, over all its element's atoms, and its marks are the means around their 10% and 90% points. Its count includes its share of the bonds, so a formally empty shell has one too.", "Energies are from the valence-band top, and states are counted down to −17 eV. A shell may have gaps between its marks, so its centre is a mean and needn't be a level. Weight in a distant band can pull a mark far out, and the centre too.", "The U lowers the filled states of the shell that it acts on and raises the empty ones, so these figures depend on its size.", "The shares of the highest filled and the lowest empty state are means over any states that are degenerate with them. Those within 0.3 eV can differ, since a flatter band nearby can outweigh that state.", "The rest of the states lies in shells that aren't named, such as most elements' outer s, or in no orbital, as between the atoms. Most metals' empty p shells aren't projected on, so their neighbours' counts and shares take in part of that weight.", "These states are calculated without spin–orbit coupling, which would split I 5p.", "The remaining notes are on the crystal's structure and ground state.", "In our tests on five chlorides and bromides, the gap in r²SCAN with a U was up to 1.5 eV too narrow.", "r²SCAN+U+rVV10 can choose the wrong magnetic order, or give one to a crystal that really has none."], "caution": "The crystal's structure or ground state is in some doubt; see the notes after the results.", "structure": {"cell": {"a": 14.384, "b": 8.64, "c": 6.804, "beta": 92.45}, "sites": [["Ga", "4i", 0.1726, 0, 0.6136], ["V", "2a", 0, 0, 0], ["I", "4i", 0.1728, 0, 0.2354], ["I", "4i", 0.3407, 0, 0.7313], ["I", "8j", 0.0811, 0.2295, 0.7586]], "relaxed_in": "r²SCAN+U+rVV10 (U = 1 eV on V)", "starting_structure": "a calculated one from the Open Quantum Materials Database"}, "values": {"filled_shells": {"Ga 4s": {"electrons_per_atom": 1.1, "centre_eV": -7.3, "lower_mark_eV": -13.0, "upper_mark_eV": -5.5}, "Ga 4p": {"electrons_per_atom": 1.8, "centre_eV": null, "lower_mark_eV": null, "upper_mark_eV": -2.2}, "V 3d": {"electrons_per_atom": 3.7, "centre_eV": -0.81, "lower_mark_eV": -2.7, "upper_mark_eV": -0.1}, "I 5p": {"electrons_per_atom": 5.2, "centre_eV": -2.0, "lower_mark_eV": -4.1, "upper_mark_eV": -0.7}}, "shares_within_0.3_eV_of_the_valence_band_top_percent": {"V 3d": 64, "I 5p": 35, "the rest": 1}, "shares_within_0.3_eV_of_the_conduction_band_bottom_percent": {"I 5p": 45, "Ga 4s": 39, "V 3d": 4, "Ga 4p": 1, "the rest": 10}, "shares_of_the_highest_filled_state_percent": {"V 3d": 56, "I 5p": 43}, "shares_of_the_lowest_empty_state_percent": {"I 5p": 44, "Ga 4s": 41, "V 3d": 4, "the rest": 11}}, "ground_state": {"method": "r²SCAN+U+rVV10", "program": "our DFT code", "energy_above_hull_meV_per_atom": 5, "magnetic_order": "antiferromagnetic"}, "notes_on_the_results": {"notes": ["Part of Ga 4p lies far down, among the s bands, which pull its lower mark down to −12.4 eV, and can pull its centre too, which comes out at −5.64 eV, so neither is given as a value.", "The remaining notes are on the crystal's structure and ground state.", "The crystal's relaxation moved far from the starting structure."]}, "run_times": {"this_property": ["Our DFT code, r²SCAN+U+rVV10 single point with density of states (22 atoms, 4×4×4 k-mesh, 8×8×8 k-mesh for the density of states, spin-polarised): 8.1 min on 16 vCPUs (Intel Xeon)."]}}